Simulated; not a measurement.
{"formula": "Sc8IrGa2", "space_group": "C2/m", "property": "magnetic moments under pressure", "method": {"name": "r²SCAN, from cells of slightly less and more volume with the shape and atoms relaxed, at 0 K", "program": "dft", "known_error": "In our tests of r²SCAN on three strongly magnetic metals, the net moment's fall with pressure was within 12% of the measured one in two of them, but three times too small in YFe₂, and in 29 crystals whose d ln m/d ln V was 1 or more, another meta-GGA found no magnetic order in half, and typically differed by a factor of two in the rest."}, "notes": ["The values leave out spin–orbit coupling.", "The remaining notes are on the crystal's structure and ground state.", "r²SCAN can give a metal moments that are too large, or that the real one lacks, and can choose the wrong order."], "structure": {"cell": {"a": 16.059, "b": 4.698, "c": 6.762, "beta": 114.57}, "sites": [["Sc", "4i", 0.0944, 0, 0.4336], ["Sc", "4i", 0.1631, 0, 0.9488], ["Sc", "4i", 0.3045, 0, 0.7127], ["Sc", "4i", 0.4797, 0, 0.2053], ["Ir", "2a", 0, 0, 0], ["Ga", "4i", 0.327, 0, 0.3257]], "relaxed_in": "r²SCAN", "starting_structure": "a calculated one from the Alexandria database"}, "values": {"log_moment_slope_with_log_volume": 0.61, "hydrostatic_bulk_modulus_GPa": 76.5}, "ground_state": {"method": "r²SCAN", "program": "dft", "energy_above_hull_meV_per_atom": 64, "magnetic_order": "antiferromagnetic"}, "notes_on_the_results": {"notes": ["With 2% less and more volume (steps of 0.02 in ln V), and the shape and atoms relaxed, in the same magnetic order, the pressure changes by +1.59 and −1.47 GPa, which is a bulk modulus of 76.5 GPa. Each 1% of volume changes a by 0.39%, b by 0.25% and c by 0.37%, and the angles too.", "The integral of the spin density's size, which is 0.37 μB per atom, changes by −1.26% when squeezed and by +1.16% when stretched, so d ln m/d ln V is 0.61."]}, "run_times": {"this_property": ["r²SCAN relaxation in a fixed cell, 9 runs (22 atoms, 192 k-points, spin-polarised): from 89 s (3 steps) to 5.2 min (1 step) on 16 vCPUs, summing to 32 min."]}}